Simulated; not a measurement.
{"formula": "Ni2CrSe4", "space_group": "Imma", "property": "a calculation that gave no result", "of": {"calculation": "magnetocrystalline anisotropy", "settings": {"functional": "r2SCAN", "self-consistent": false}}, "method": {"name": "magnetocrystalline anisotropy, for the crystal as relaxed in r²SCAN", "program": "dft"}, "notes": ["The remaining notes are on the crystal's structure and ground state.", "Without a U, r²SCAN can turn an insulating sulfide or selenide with moments into a metal, as r²SCAN did GaV₄S₈ in our tests, though most such metals had no gap in HSE06 either.", "r²SCAN can give a metal moments that are too large, or that the real one lacks, and can choose the wrong order."], "structure": {"cell": {"a": 7.116, "b": 7.243, "c": 10.166}, "sites": [["Ni", "4a", 0, 0, 0], ["Ni", "4e", 0, 0.25, 0.6256], ["Cr", "4c", 0.25, 0.25, 0.25], ["Se", "8h", 0, 0.0098, 0.2405], ["Se", "8i", 0.2347, 0.25, 0.0041]], "relaxed_in": "r²SCAN", "starting_structure": "a calculated one from the Alexandria database"}, "ground_state": {"method": "r²SCAN", "program": "dft", "energy_above_hull_meV_per_atom": 23, "magnetic_order": "ferrimagnetic"}, "notes_on_the_results": {"notes": ["The anisotropy is not settled, since the spins' response to spin–orbit coupling comes out unstable. An unstable response may be the method's fault, or the calculated collinear order may be no minimum."]}, "run_times": {"this_calculation": ["r²SCAN single point with force-theorem magnetic anisotropy, stopped by an error, 3 runs (14 atoms, 180 k-points, spin-polarised): 83 s to 3.6 min each on 16 vCPUs (AMD EPYC), summing to 6.8 min."]}}